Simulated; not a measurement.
{"formula": "CuZnV2O7", "space_group": "C2", "property": "piezoelectric response", "method": {"name": "r²SCAN, from the Berry phases and stresses of strained cells, the Born charges and the vibrations at Γ, at 0 K, with those charges from Berry phases, and with the electronic permittivity in HSE06, in its magnetic order", "program": "dft", "known_error": "In our tests of r²SCAN on three crystals like wurtzite, d₃₃ was 2 to 20% from the measured one, and a soft crystal's coefficients, or those whose electrons' and atoms' parts largely cancel, can be much further off; none of those tests was on a magnet."}, "notes": ["Perturbation theory here doesn't take r²SCAN with spin, so the electronic permittivity, on which k² and g rest in part, is HSE06's. In our tests HSE06's electronic permittivity was 5% below the measured one in MnO, and 7 to 25% below PBEsol+U's in four oxides.", "The coefficients are the independent ones of one domain, in Voigt's notation, with x along a and y in the plane of a and b. e is for a held strain, and d for a free crystal. Both change sign in the inverted crystal.", "The remaining notes are on the crystal's structure and ground state.", "r²SCAN can choose the wrong magnetic order, or give one to a crystal that really has none."], "caution": "The crystal's structure or ground state is in some doubt; see the notes after the results.", "values": {"largest_longitudinal_e_C_per_m2": 0.23, "largest_longitudinal_d_pC_per_N": 2.0, "largest_shear_d_pC_per_N": 6.4, "size_of_hydrostatic_d_pC_per_N": 3.1, "largest_longitudinal_g_mV_m_per_N": 23.8, "largest_thickness_coupling_k2_percent": 0.5, "largest_shear_thickness_coupling_k2_percent": 1.6, "largest_clamped_film_e31f_C_per_m2": 0.36, "largest_harvesting_figure_GPa": 1.6, "e_C_per_m2": {"e14": -0.26, "e16": 0.14, "e21": -0.19, "e22": -0.1, "e23": -0.06, "e25": -0.08, "e34": -0.14, "e36": 0.0}, "d_pC_per_N": {"d14": -4.4, "d16": 5.0, "d21": -3.2, "d22": 0.1, "d23": -0.1, "d25": -2.6, "d34": -2.8, "d36": -0.9}, "elastic_constants_GPa": {"C11": 64.1, "C12": 43.0, "C13": 43.7, "C22": 147, "C23": 77.1, "C33": 151, "C44": 52.8, "C55": 36.7, "C66": 21.4, "C15": -5.0, "C25": -9.6, "C35": -31.5, "C46": -6.5}}, "structure": {"cell": {"a": 7.597, "b": 8.092, "c": 10.089, "beta": 110.5}, "sites": [["Cu", "4c", 0.197, 0, 0.2369], ["Zn", "4c", 0.1636, 0.8539, 0.7289], ["V", "4c", 0.2254, 0.6544, 0.036], ["V", "4c", 0.2387, 0.1866, 0.5435], ["O", "2a", 0, 0.564, 0], ["O", "2b", 0, 0.2428, 0.5], ["O", "4c", 0.1209, 0.8399, 0.3532], ["O", "4c", 0.1133, 0.0309, 0.8508], ["O", "4c", 0.2376, 0.1809, 0.1246], ["O", "4c", 0.2146, 0.6602, 0.6097], ["O", "4c", 0.2239, 0.511, 0.367], ["O", "4c", 0.2717, 0.3368, 0.8885]], "relaxed_in": "r²SCAN", "starting_structure": "a calculated one from the Materials Project"}, "ground_state": {"method": "r²SCAN", "program": "dft", "energy_above_hull_meV_per_atom": 3, "magnetic_order": "ferromagnetic"}, "notes_on_the_results": {"notes": ["The longitudinal e is largest in size along (x, y, z) = (0.38, 0.64, 0.67), at −0.23 C/m². Of that, +0.01 comes from the electrons with the atoms held, and −0.24 from the atoms' shifts, to which the vibration at 924 cm⁻¹ (84% O and 16% V, by kinetic energy) gives −0.14.", "A plate's most nearly longitudinal thickness vibration has a coupling k² of up to 0.5%, with the plate's normal along (x, y, z) = (0.53, 0.56, 0.64). Along it, the static permittivity with the cell held is 9.3, and the stiffness against stretching is 104 GPa. A shear thickness vibration's k² is up to 1.6%, with the normal along (x, y, z) = (−0.96, 0.00, 0.27). Its motion is along (x, y, z) = (0.00, 1.00, 0.00), with an e of 0.18 C/m² in size and a stiffness at zero field of 27.1 GPa. The static permittivity along that normal is 8.7.", "In a film that its substrate holds in the plane, the transverse coefficient e₃₁,f, which is the charge on its faces for a stretch in the plane, is up to 0.36 C/m² in size, with the film's normal along (x, y, z) = (0.96, 0.27, 0.11). With that normal, e₃₁,f is −0.36 C/m² for a stretch along (x, y, z) = (−0.28, 0.70, 0.65), against +0.13 for one across that. Of the −0.36, −0.09 comes from the electrons with the atoms held, and −0.27 from the atoms' shifts. The harvesting figure e₃₁,f²/ε is up to 1.6 GPa, with the normal along (x, y, z) = (0.95, 0.29, 0.09), where the film's relative permittivity is 9.1.", "In size, the largest longitudinal d is 2.0 pC/N, along (x, y, z) = (0.41, 0.57, 0.71). The largest voltage coefficient g of a plate with electrodes on its faces, which is d over the free crystal's permittivity, both along its normal, is 23.8 mV m/N, along (x, y, z) = (0.39, 0.60, 0.70). The largest shear coefficient of any cut is 6.4 pC/N in size, with the field along (x, y, z) = (0.88, 0.00, 0.47), and the shear in the plane normal to the field. The hydrostatic coefficient, which is the polarisation that an equal pressure on all sides gives, is 3.1 pC/N in size. For a field along the polar axis, in whichever sense gives the larger result, the least of the three principal strain coefficients is −0.4 pC/N. That is no further from zero than its error of 0.8 pC/N, so its sign isn't settled.", "For comparison, the crystal was relaxed again and calculated wholly in PBEsol, with a U of 7 eV on Cu and 2.4 eV on V. Its volume there is 1.2% larger. Its gap on the k-mesh is then 1.59 eV. That gives a largest longitudinal e of 0.20 C/m² and d of 1.6 pC/N. That relaxation, and any run in PBEsol with phonons or Berry phases, count in this record's times, but not in its values.", "The remaining notes are on the crystal's structure and ground state.", "Without a U, the gap in r²SCAN of a compound with moments on an open d shell can be several times too narrow."]}, "run_times": {"this_property": ["r²SCAN finite-difference Γ-point phonons with their ground state (22 atoms, 75 k-points, spin-polarised): 29 min on 16 vCPUs (Intel Xeon).", "r²SCAN single point with Berry-phase polarisation, 78 runs (22 atoms, spin-polarised): from 39 s to 2.8 min (both of those: 196 k-points) on 16 vCPUs, summing to 2.0 h.", "HSE06 single point (22 atoms, 32 k-points, spin-polarised): 2.6 min on 16 vCPUs (Intel Xeon).", "HSE06 DFPT permittivity and Born charges with their ground state (22 atoms, 32 k-points, further k-points of its own for the field's response, spin-polarised): 9.8 min on 32 vCPUs (Intel Xeon).", "PBEsol+U single point, 4 runs (22 atoms, spin-polarised): from 15 s (24 k-points, light settings) to 33 s (30 k-points) on 4 vCPUs (Intel Xeon), summing to 94 s.", "PBEsol+U single point (22 atoms, 144 k-points, spin-polarised): 31 s on 16 vCPUs (Intel Xeon).", "PBEsol+U search for the lowest filling of the orbitals, 2 runs (22 atoms, 9 k-points, spin-polarised, light settings): 18 to 46 s each on 4 vCPUs (Intel Xeon).", "PBEsol+U relaxation (22 atoms, 30 k-points, spin-polarised, 7 steps): 34 s on 16 vCPUs (Intel Xeon).", "PBEsol+U single point with band energies, 3 runs (22 atoms, 144 k-points, spin-polarised): from 31 s (bands at 10 k-points) to 53 s (bands at 94 k-points) on 16 vCPUs (Intel Xeon), summing to 2.0 min.", "PBEsol+U DFPT Γ-point phonons, permittivity and Born charges with their ground state (22 atoms, 48 k-points, further k-points of its own for the field's response, spin-polarised): 3.6 min on 16 vCPUs (Intel Xeon).", "PBEsol+U single point with Berry-phase polarisation, 9 runs (22 atoms, 144 k-points, spin-polarised): 24 to 75 s each on 16 vCPUs, summing to 7.5 min.", "Together these used 50 vCPU-hours."]}}